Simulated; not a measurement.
{"formula": "Ag2MgCl6", "space_group": "P2_1/c", "property": "orbital make-up of the electronic states", "method": {"name": "r²SCAN+rVV10, with Löwdin's projections of the states", "program": "our DFT code", "known_error": "In our tests on 61 crystals, our DFT code and VASP agreed within 0.05 eV on a centre and 1 point on a share nine times in ten, but another choice of orbitals often changes a share by 10 to 60% of itself, and typically moves a centre by 0.1 eV, or by 0.3 for an early metal's d and 0.7 for a metal's p."}, "notes": ["Our DFT code projects the states on free atoms' orbitals, made orthogonal by Löwdin's method, and our own script averages over energy, so counts and shares are approximate.", "A shell's centre is the mean energy of the middle 80% of its filled states, over all its element's atoms, and its marks are the means around their 10% and 90% points. Its count includes its share of the bonds, so a formally empty shell has one too.", "Energies are from the valence-band top, and states are counted down to −12 eV, or −17 for Cl 3p. A shell may have gaps between its marks, so its centre is a mean and needn't be a level. Weight in a distant band can pull a mark far out, and the centre too.", "The shares of the highest filled and the lowest empty state are means over any states that are degenerate with them. Those within 0.3 eV can differ, since a flatter band nearby can outweigh that state.", "The rest of the states lies in shells that aren't named, such as most elements' outer s, or in no orbital, as between the atoms. Most metals' empty p shells aren't projected on, so their neighbours' counts and shares take in part of that weight.", "The remaining notes are on the crystal's structure and ground state.", "r²SCAN+rVV10 can choose the wrong magnetic order, or give one to a crystal that really has none."], "caution": "The crystal's structure or ground state is in some doubt; see the notes after the results.", "values": {"filled_shells": {"Ag 4d": {"electrons_per_atom": 9.5, "centre_eV": -3.21, "lower_mark_eV": -4.7, "upper_mark_eV": -1.1}, "Cl 3p": {"electrons_per_atom": 5.5, "centre_eV": -2.38, "lower_mark_eV": -4.5, "upper_mark_eV": -0.7}}, "shares_within_0.3_eV_of_the_valence_band_top_percent": {"Cl 3p": 67, "Ag 4d": 31, "the rest": 2}, "shares_within_0.3_eV_of_the_conduction_band_bottom_percent": {"Cl 3p": 63, "Ag 4d": 35, "the rest": 2}, "shares_of_the_highest_filled_state_percent": {"Cl 3p": 67, "Ag 4d": 31, "the rest": 2}, "shares_of_the_lowest_empty_state_percent": {"Cl 3p": 61, "Ag 4d": 36, "the rest": 3}}, "structure": {"cell": {"a": 6.336, "b": 5.877, "c": 12.303, "beta": 115.27}, "sites": [["Ag", "4e", 0.3257, 0.0113, 0.8267], ["Mg", "2a", 0, 0, 0], ["Cl", "4e", 0.0285, 0.252, 0.3483], ["Cl", "4e", 0.2961, 0.7395, 0.4822], ["Cl", "4e", 0.35, 0.2267, 0.1725]], "relaxed_in": "r²SCAN+rVV10", "starting_structure": "a calculated one from the Alexandria database"}, "ground_state": {"method": "r²SCAN+rVV10", "program": "our DFT code", "energy_above_hull_meV_per_atom": 26, "magnetic_order": "antiferromagnetic"}, "notes_on_the_results": {"notes": ["The remaining notes are on the crystal's structure and ground state.", "In r²SCAN+rVV10, a gap as narrow as this crystal's is often half the real one, or less."]}, "run_times": {"this_property": ["Our DFT code, r²SCAN+rVV10 single point with density of states (36 atoms, 45 k-points, 250-point k-mesh for the density of states, spin-polarised): 6.5 min on 16 vCPUs (Intel Xeon)."]}}